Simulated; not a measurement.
{"formula": "K3TlMn2Br9", "space_group": "P-3m1", "property": "magnetic ground state among collinear orders", "method": {"name": "r²SCAN+U+rVV10 (U = 1.7 eV on Mn)", "program": "dft", "known_error": "On oxides and halides with a U in our tests, it told rightly whether a magnet has a net moment or is an antiferromagnet in 158 of 184, missed measured ordered moments by 0.3 μB on average, and gave an order to 10 of 11 that really have none. Its competing phases and elements may have used any of our builds. Put on one zero, their energies agreed within 0.13 meV per atom in nine of ten, but about one magnetic run in fifty ended in another state."}, "notes": ["The moments are spins alone, and a site's is that within a sphere whose radius is about 0.4 of its atom's shortest bond.", "A label such as Br2 counts that element's sites, in the structure's order.", "The values with spin–orbit coupling rest on a further run, with no atom moved and the spins started along c. All the others leave it out."], "caution": "Some of these results are doubtful; see the notes after them.", "structure": {"cell": {"a": 7.61, "c": 9.682}, "sites": [["K", "1a", 0, 0, 0], ["K", "2d", "1/3", "2/3", 0.2912], ["Tl", "1b", 0, 0, 0.5], ["Mn", "2d", "1/3", "2/3", 0.8405], ["Br", "3e", 0.5, 0, 0], ["Br", "6i", 0.1711, 0.8289, 0.6886]], "relaxed_in": "r²SCAN+U+rVV10 (U = 1.7 eV on Mn)", "starting_structure": "a calculated one from the Alexandria database"}, "values": {"magnetic_order": "antiferromagnetic", "kind_of_order_is_decided_in_this_method": true, "net_moment_μB_per_formula_unit": 0.0, "site_moments_μB": {"Tl": [0.17, -0.17], "Mn": [4.41, -4.41], "Br2": [0.03, -0.03]}, "with_spin_orbit": {"sizes_of_spin_moments_μB": {"Tl": 0.18, "Mn": 4.41}}, "without_it_on_the_same_k_points": {"sizes_of_spin_moments_μB": {"Tl": 0.18, "Mn": 4.41}}, "list_of_orders": [{"order": "the ground state's order (spins opposed in all of the Mn–Mn pairs at 5.39 Å and none at 7.95 Å)", "energy_meV_per_magnetic_atom": -11.9}, {"order": "parallel spins", "energy_meV_per_magnetic_atom": 0}, {"order": "spins opposed in 2/3 of the Mn–Mn pairs at 5.39 Å and 2/3 at 7.95 Å", "energy_meV_per_magnetic_atom": 9.3}, {"order": "spins opposed in 1/3 of the Mn–Mn pairs at 5.39 Å and 2/3 at 7.95 Å", "energy_meV_per_magnetic_atom": 14.5}]}, "ground_state": {"method": "r²SCAN+U+rVV10", "program": "dft", "energy_above_hull_meV_per_atom": 87}, "notes_on_the_results": {"notes": ["By their coarse meshes of k-points, the list's energies can be several meV off.", "The crystal's relaxation moved far from the starting structure.", "Spins are opposed in all of the Mn–Mn pairs at 5.37 Å and in none at 7.61 Å. The spins form (001) layers 3.1 to 6.6 Å apart, two up and two down. The pairs that Br bridges at over 140° are Mn–Br–Mn at 5.37 Å (180°), all opposed.", "This is the lowest state found from 12 collinear starts. The list's distances and energies, per Mn, are from rougher runs with fewer k-points, on the structure relaxed from parallel spins. With the two compared states relaxed and with the full k-points, this state lies 13.6 meV per Mn below parallel spins. The list leaves out further states, from +30 up.", "The electrons with a U may settle in several states, and this is the lowest that a search found in this cell.", "The ground state's Fermi level lies about 1.0 eV below a gap of about 2.4 eV, with 2 holes between them for every 30 atoms.", "The crystal comes out as a metal with its U, which suits insulators: a U favours moments, and an order of charges or orbitals that would open a gap can be missed."]}}